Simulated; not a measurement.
{"formula": "ZnTa2O6", "space_group": "Imm2", "property": "surface energy and band edges", "of": {"face": "(1 0 0)", "termination": "2 O, with ZnTa2O2 at 1.53 Å beneath it as cut"}, "method": {"name": "r²SCAN on a slab, with HSE06 for the band edges that are marked so", "program": "dft", "known_error": "In our tests on ten faces, ionisation energies were on average 0.4 eV off in HSE06 and 0.8 in r²SCAN, and up to 1.1 and 1.7 too low (MgO), and seven faces' affinities 0.3 and 0.4 eV off on average, and up to 0.9 and 1.2; the surface energy is untested."}, "notes": ["The band edges are the crystal's own, and leave out the face's states in the gap.", "The cut isn't flat, but goes round some atoms.", "The cut breaks 10.4 Ta–O (2.03 Å) and 10.4 Zn–O (2.10 Å) bonds per nm², for the two new faces together.", "The slab is bare and stoichiometric. A learned potential (PET-OMat) chose its cut and starting positions, from which r²SCAN relaxed it, with its middle held. A reconstruction may have been missed.", "The values leave out spin–orbit coupling.", "The remaining notes are on the crystal's structure and ground state.", "In a wide-gap oxide of Ti, V, Nb, Ta, Mo or W, the gap in r²SCAN is typically 0 to 15% below the measured edge of absorption, by our tests."], "caution": "Some of these results are doubtful; see the notes after them.", "structure": {"cell": {"a": 5.625, "b": 7.483, "c": 5.152}, "sites": [["Zn", "2a", 0, 0, 0], ["Ta", "4d", 0, 0.2562, 0.468], ["O", "2a", 0, 0, 0.6196], ["O", "2b", 0, 0.5, 0.352], ["O", "8e", 0.2277, 0.1842, 0.1815]], "relaxed_in": "r²SCAN", "starting_structure": "a calculated one from the Alexandria database", "slab": {"atoms": 54, "thickness_A": 16.9, "surface_cell": {"a": 5.15, "b": 7.48, "gamma": 90.0}}}, "values": {"surface_energy_J_per_m2": 1.08, "ionisation_energy_eV": 7.29, "electron_affinity_eV": 3.89, "ionisation_energy_hse06_eV": 8.05, "electron_affinity_hse06_eV": 3.58, "gap_at_face_eV": 3.22, "filled_surface_states_above_valence_top_eV": 0.18, "tensile_surface_stress_averaged_over_directions_N_per_m": 1.2, "outer_atoms_move_out_from_slab_middle_A": {"O": -0.72}}, "ground_state": {"method": "r²SCAN", "program": "dft", "energy_above_hull_meV_per_atom": 47, "magnetic_order": "none"}, "notes_on_the_results": {"notes": ["Relaxing forms new Zn–O bonds of 1.93 Å in place of severed ones.", "It moves O atoms by up to 1.3 Å, so the values are of a face that has rearranged, and may no longer end as it was cut.", "The surface stress isn't converged with thickness: a thinner slab gives 1.6 N/m.", "The remaining notes are on the crystal's structure and ground state.", "The crystal lies 47 meV per atom above another structure of this formula, a measured one (COD 2002311) in space group Pbcn."]}, "run_times": {"this_property": ["The learned potential PET-OMat, first guess at the structure, which DFT may not use (9 atoms): 7 s on 4 vCPUs (AMD EPYC).", "The learned potential PET-OMat, screening and relaxations of candidate slabs, 4 runs (at most 128 atoms): from 93 s (1 face) to 9.8 min (12 faces) on 16 vCPUs (AMD EPYC), summing to 16 min.", "r²SCAN relaxation in a fixed cell, 4 runs (cell with vacuum): from 37 s (54 atoms, 8 k-points, 7 steps) to 95 s (90 atoms, 8 k-points, 8 steps) on 16 vCPUs (Intel Xeon), summing to 3.9 min.", "r²SCAN single point, 7 runs: from 10 s (9 atoms, 112 k-points) to 66 s (36 atoms, 12 k-points, cell with vacuum) on 4 vCPUs (Intel Xeon), summing to 3.4 min.", "r²SCAN single point, 13 runs: from 20 s (54 atoms, 6 k-points, cell with vacuum) to 21 min (144 atoms, 36 k-points, cell with vacuum) on 16 vCPUs, summing to 36 min.", "r²SCAN single point with band energies, 2 runs (12 k-points, cell with vacuum): 47 s (54 atoms, bands at 22 k-points) and 1.8 min (90 atoms, bands at 18 k-points) on 16 vCPUs (Intel Xeon).", "r²SCAN single point with band energies, 2 runs (9 atoms, bands at 1 k-point): 6 s (48 k-points) and 7 s (4×4×4 k-mesh) on 4 vCPUs (Intel Xeon).", "HSE06 single point with band energies (9 atoms, 48 k-points, bands at 3 k-points): 7 s on 16 vCPUs (Intel Xeon).", "HSE06 single point, 2 runs (6 k-points, cell with vacuum): 57 s (36 atoms) and 92 s (54 atoms) on 16 vCPUs (Intel Xeon).", "Together these used 16 vCPU-hours.", "These runs were for 5 cuts of its faces together."]}}